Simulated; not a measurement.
{"formula": "FeTc2F8", "space_group": "P-1", "property": "band gap", "method": {"name": "HSE06, without phonons or spin–orbit coupling", "program": "dft", "known_error": "In our tests on 44 magnetic insulators of 3d metals, HSE06 missed the measured gap, mostly an edge of absorption, by 0.7 eV on average, and was usually too wide."}, "notes": ["Whether the gap is direct is judged in the zone of the magnetic cell, which is twice as large as the crystal's primitive cell and folds its bands.", "An atomic sphere holds only a third to three quarters of a 4d or 5d ion's spin.", "The remaining notes are on the crystal's structure and ground state.", "r²SCAN+U can choose the wrong magnetic order, or give one to a crystal that really has none."], "structure": {"cell": {"a": 5.286, "b": 5.333, "c": 5.43, "alpha": 80.85, "beta": 87.23, "gamma": 81.77}, "sites": [["Fe", "1a", 0, 0, 0], ["Tc", "2i", 0.1943, 0.4307, 0.4534], ["F", "2i", 0.1416, 0.1551, 0.2716], ["F", "2i", 0.2192, 0.6516, 0.1345], ["F", "2i", 0.2591, 0.1736, 0.7486], ["F", "2i", 0.3573, 0.6656, 0.6098]], "relaxed_in": "r²SCAN+U (U = 2.5 eV on Fe)", "starting_structure": "a calculated one from the Alexandria database"}, "values": {"band_gap_eV": 2.14, "gap_type": "indirect, but nearly direct", "least_direct_gap_eV": 2.15, "sizes_of_the_largest_moments_within_atomic_spheres_μB": {"Fe": 3.48, "Tc": 1.16}}, "ground_state": {"method": "r²SCAN+U", "program": "dft", "energy_above_hull_meV_per_atom": 14, "band_gap_eV": 1.47, "magnetic_order": "antiferromagnetic"}, "notes_on_the_results": {"notes": ["The remaining notes are on the crystal's structure and ground state.", "The crystal's relaxation began in space group C2/m with 11 atoms in the primitive cell, and didn't keep that symmetry."]}, "run_times": {"this_property": ["HSE06 single point with band energies (22 atoms, 24 k-points, bands at 5 k-points, spin-polarised): 2.0 min on 16 vCPUs (Intel Xeon)."]}}